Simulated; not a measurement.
{"formula": "ZnMnGa4Se8", "space_group": "P-4", "property": "piezoelectric response", "method": {"name": "r²SCAN+rVV10, from the Berry phases and stresses of strained cells, the Born charges and the vibrations at Γ, at 0 K, with those charges from Berry phases, and with the electronic permittivity in HSE06, in its magnetic order and averaged over that order's domains", "program": "dft", "known_error": "In our tests of r²SCAN on three crystals like wurtzite, d₃₃ was 2 to 20% from the measured one, and a soft crystal's coefficients, or those whose electrons' and atoms' parts largely cancel, can be much further off; none of those tests was on a magnet."}, "notes": ["Perturbation theory here doesn't take r²SCAN with spin, so the electronic permittivity, on which k² and g rest in part, is HSE06's. In our tests HSE06's electronic permittivity was 5% below the measured one in MnO, and 7 to 25% below PBEsol+U's in four oxides.", "The coefficients are the independent ones of one structural domain, in Voigt's notation, with x along a and y in the plane of a and b. e is for a held strain, and d for a free crystal. Both change sign in the inverted crystal.", "The remaining notes are on the crystal's structure and ground state.", "Without a U, the gap in r²SCAN+rVV10 of a compound with moments on an open d shell can be several times too narrow.", "r²SCAN+rVV10 can choose the wrong magnetic order, or give one to a crystal that really has none."], "caution": "Some of these results are doubtful; see the notes after them.", "values": {"largest_longitudinal_e_C_per_m2": 0.1, "largest_longitudinal_d_pC_per_N": 1.4, "largest_shear_d_pC_per_N": 3.4, "size_of_hydrostatic_d_pC_per_N": 0.0, "largest_longitudinal_g_mV_m_per_N": 17.4, "largest_thickness_coupling_k2_percent": 0.1, "largest_shear_thickness_coupling_k2_percent": 0.3, "largest_clamped_film_e31f_C_per_m2": 0.11, "largest_harvesting_figure_GPa": 0.14, "e_C_per_m2": {"e14": 0.07, "e15": 0.02, "e31": 0.0, "e36": 0.11}, "d_pC_per_N": {"d14": 2.0, "d15": 0.6, "d31": 0.0, "d36": 3.4}, "elastic_constants_GPa": {"C11": 63.7, "C12": 30.3, "C13": 36.6, "C33": 68.1, "C44": 36.1, "C66": 32.5, "C16": 1.2}}, "structure": {"cell": {"a": 5.584, "c": 10.842}, "sites": [["Zn", "1a", 0, 0, 0], ["Mn", "1d", 0.5, 0.5, 0.5], ["Ga", "1b", 0, 0, 0.5], ["Ga", "1c", 0.5, 0.5, 0], ["Ga", "2g", 0, 0.5, 0.2478], ["Se", "4h", 0.2309, 0.2527, 0.6359], ["Se", "4h", 0.2423, 0.7345, 0.8678]], "relaxed_in": "r²SCAN+rVV10", "starting_structure": "a calculated one from the Materials Project"}, "ground_state": {"method": "r²SCAN+rVV10", "program": "dft", "energy_above_hull_meV_per_atom": 1, "magnetic_order": "antiferromagnetic"}, "notes_on_the_results": {"notes": ["The longitudinal e is largest in size along (x, y, z) = (0.63, 0.52, 0.58), at +0.10 C/m². Of that, −0.64 comes from the electrons with the atoms held, and +0.74 from the atoms' shifts.", "A plate's most nearly longitudinal thickness vibration has a coupling k² of up to 0.1%, with the plate's normal along (x, y, z) = (0.65, 0.52, 0.56). Along it, the static permittivity with the cell held is 9.3, and the stiffness against stretching is 91 GPa. A shear thickness vibration's k² is up to 0.3%, with the normal along (x, y, z) = (0.06, 0.72, 0.69). Its motion is along (x, y, z) = (1.00, −0.07, −0.03), with an e of 0.09 C/m² in size and a stiffness at zero field of 34.2 GPa. The static permittivity along that normal is 9.4.", "In a film that its substrate holds in the plane, the transverse coefficient e₃₁,f, which is the charge on its faces for a stretch in the plane, is up to 0.11 C/m² in size, with the film's normal along c. With that normal, e₃₁,f is −0.11 C/m² for a stretch along (x, y, z) = (−0.70, 0.72, 0.00), against +0.11 for one across that. Of the −0.11, +0.58 comes from the electrons with the atoms held, and −0.69 from the atoms' shifts, to which the vibration at 226 cm⁻¹ (53% Se and 46% Ga, by kinetic energy) gives −0.43. The harvesting figure e₃₁,f²/ε is up to 0.14 GPa, with the normal along c, where the film's relative permittivity is 9.7.", "In size, the largest longitudinal d is 1.4 pC/N, along (x, y, z) = (0.62, 0.53, 0.58). The largest voltage coefficient g of a plate with electrodes on its faces, which is d over the free crystal's permittivity, both along its normal, is 17.4 mV m/N, along (x, y, z) = (0.63, 0.53, 0.57). The largest shear coefficient of any cut is 3.4 pC/N in size, with the field along c, and the shear in the plane normal to the field. The crystal isn't polar, so an equal pressure on all sides gives no polarisation.", "The electrons' and the atoms' parts largely cancel, so e and the figures that follow from it are rough.", "For comparison, the crystal was relaxed again and calculated wholly in PBEsol, with a U of 3.9 eV on Mn, without dispersion forces. Its volume there is 0.3% smaller. Its gap on the k-mesh is then 1.54 eV. That gives a largest longitudinal e of 0.10 C/m² and d of 1.6 pC/N. That relaxation, and any run in PBEsol with phonons or Berry phases, count in this record's times, but not in its values."]}, "run_times": {"this_property": ["r²SCAN+rVV10 finite-difference Γ-point phonons with their ground state (28 atoms, 24 k-points, spin-polarised): 36 min on 16 vCPUs (AMD EPYC).", "r²SCAN+rVV10 single point with Berry-phase polarisation, 52 runs (28 atoms, spin-polarised): from 45 s to 1.9 min (both of those: 45 k-points) on 16 vCPUs, summing to 70 min.", "HSE06 single point (28 atoms, 12 k-points, spin-polarised): 2.8 min on 16 vCPUs (AMD EPYC).", "HSE06 DFPT permittivity and Born charges with their ground state (28 atoms, 12 k-points, further k-points of its own for the field's response, spin-polarised): 2.2 h on 32 vCPUs (AMD EPYC).", "PBEsol+U single point (28 atoms, 16 k-points, spin-polarised): 41 s on 4 vCPUs (AMD EPYC).", "PBEsol+U single point (28 atoms, 64 k-points, spin-polarised): 43 s on 16 vCPUs (AMD EPYC).", "PBEsol+U relaxation (28 atoms, 16 k-points, spin-polarised, 5 steps): 28 s on 16 vCPUs (AMD EPYC).", "PBEsol+U single point with band energies, 2 runs (28 atoms, 64 k-points, spin-polarised): 47 s (bands at 5 k-points) and 85 s (bands at 50 k-points) on 16 vCPUs (AMD EPYC).", "PBEsol+U DFPT Γ-point phonons, permittivity and Born charges with their ground state (28 atoms, 24 k-points, further k-points of its own for the field's response, spin-polarised): 9.3 min on 16 vCPUs (AMD EPYC).", "PBEsol+U single point with Berry-phase polarisation, 9 runs (28 atoms, 54 k-points, spin-polarised): 24 to 42 s each on 16 vCPUs (AMD EPYC), summing to 4.6 min.", "Together these used 104 vCPU-hours."]}}